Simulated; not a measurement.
{"molecule": "NbOBr", "what": "How bromooxoniobium ionises, takes up an electron and breaks into ions, in the gas", "formula": "BrNbO", "about": "Each species is calculated as one molecule in vacuum, in its lowest form found. Molecules are chosen to fill series, and some have never been made.", "series": ["The ions of MOBr, in the gas", "The ions of Nb(O)X, in the gas", "The ions of NbOₙBr, in the gas", "The ions of NbOBrₙ, in the gas", "Ions by the loss of O from MOBr, in the gas", "Ions by the loss of O from Nb(O)X, in the gas", "Ions by the loss of O from NbOBrₙ, in the gas", "Ions by the loss of Br from MOBr, in the gas", "Ions by the loss of X from Nb(O)X, in the gas", "Ions by the loss of Br from NbOₙBr, in the gas", "Ions by the loss of Br from NbOBrₙ, in the gas"], "method": {"program": "PySCF 2.15.1, with density fitting. Our own code converges most of its orbitals, by direct minimisation, moves the atoms, and does some of its sums in a faster order.", "structures": "Relaxed in ωB97X-D3(BJ) and def2-TZVP (def2-SVP on C and H past 12 atoms), with core potentials beyond Kr, and with diffuse s and p functions for an anion. Differences of its forces gave the harmonic vibrations. Hirshfeld's charges and spins rest on spherical, spin-restricted Hartree–Fock atoms in their ground configurations, with fractional fillings.", "search": "A neutral's shapes, conformers and spins were searched with the learned potential OrbMol-v2, and then with DFT. Each ion was relaxed in its likely spins, first in def2-SVP, from the neutral's structure, from forms that the potential proposed and, with up to 8 atoms, from stretched and bent ones. It's the lowest form that any start reached, even if its bonds changed. Other isomers weren't searched for, and may lie lower.", "energies": "Differences of single points on those structures, with all electrons and scalar relativity (X2C), in x2c-TZVPPall with diffuse s, p and d functions (on H, x2c-TZVPall with a diffuse s). Each electronic state is the lowest found in ωB97X-D3(BJ), and the other methods start from it. Open shells are unrestricted, and so is a singlet where that was found to lower it. The main method is ωB97M-V, whose VV10 term is added after convergence, and B2GP-PLYP is a double hybrid. Each species has the spin that is lowest in ωB97M-V, unless all three other functionals put another lower. PBE0, and r²SCAN more so, tend to spread a hole or an extra electron too widely, which makes such ions too stable. An anion counts only if it holds its electron, in ωB97M-V and at its own structure, since the energy of one that doesn't depends on the basis.", "CCSD(T)": "On BHandHLYP's determinant of the same state, in x2c-QZVPPall with diffuse s to f functions (on H, x2c-TZVPPall with diffuse s and p). The empty orbitals are cut to the natural ones with fillings over about 10⁻⁴, and MP2 adds the rest. The valence is correlated, with the outer core of groups 1 to 12 and the filled d shell of groups 13 and 14. It isn't extrapolated to a complete basis.", "shared_terms": "Every method's value includes the same spin–orbit shift, from two-component X2C with Boettger's screening, in a split-valence basis, with 30% exact and 70% non-collinear Slater exchange, whose spin part is scaled where a transition metal's spin would otherwise change. In tests that scaling itself lowered a state by up to 0.14 eV (2% of an ionisation energy), and which states had it isn't recorded. The shift can also miss much of a degenerate level's lowering, which matters most in small radicals of heavy metals. Adiabatic values and thresholds are for 0 K, with the same unscaled zero-point energies. Vertical ones have none. An affinity is positive where the anion lies below the neutral.", "neutrals_whose_search_was_refined_in_PBE0-D3(BJ)_in_dft": ["NbBr"]}, "checks_against_measurements": ["On 24 measured vertical ionisation energies of transition metals' compounds (d⁰ and d¹⁰ halides and oxides, metallocenes and two carbonyls), ωB97M-V is off by a mean of 0.22 eV (2.3%), which passes the limit of 5% that was set beforehand, as do its trends. It had no case like this one, so this counts as unchecked.", "On 23 measured adiabatic ionisation energies of transition metals' compounds (small oxides, carbonyls, Cp compounds and three monofluorides), ωB97M-V is off by a mean of 0.22 eV (2.9%), which passes the limit of 5% that was set beforehand, as do its trends. It had no case like this one, so this counts as unchecked.", "On 36 measured adiabatic electron affinities of transition metals' compounds (mostly oxides and carbonyls, with only two halides), ωB97M-V is off by a mean of 0.20 eV (9.8%), which passes the limit of 12% that was set beforehand, as do its trends. It had no case like this one, so this counts as unchecked.", "On 14 measured vertical detachment energies (two thirds of them of metal halides' closed-shell anions), ωB97M-V is off by a mean of 0.13 eV (2.7%), but that is too few to judge. It gave no value for 1 more. Its mean signed error is -2.0%, and its largest is 0.22 eV. Its differences between related molecules are 17% off, and 5 of the 5 that are clearly not zero have the right sign. The other methods' mean errors are PBE0-D3(BJ) 11.1% on 14, r²SCAN-D4 15.0% on 14, B2GP-PLYP-D3(BJ) 5.4% on 14, CCSD(T) 1.2% on 14.", "On 16 measured thresholds of dissociative ionisation (of halomethanes, three hydrides and three carbonyls), ωB97M-V is off by a mean of 0.25 eV (2.1%), which passes the limit of 3% that was set beforehand, as do its trends. It had no case like this one, so this counts as unchecked.", "Vertical affinities and the other thresholds have no check of their own."], "check_of_the_search": "120 of these molecules, of up to 25 atoms, were drawn at random and calculated again from other starts, with twice the search. Of 63 main-group ones, 59 kept their ionisation energies and adiabatic affinity within 0.05 eV (about 0.5% of an ionisation energy), and in 1 a value changed by over 0.2 eV or only one search found the ion. Of 57 with a transition metal, 54 kept their ionisation energies and adiabatic affinity within 0.05 eV (about 0.5% of an ionisation energy), and in none a value changed by over 0.2 eV or only one search found the ion.", "check_in_a_second_code": "Psi4 1.11 repeated ωB97M-V's single points for 56 small molecules drawn at random, from its own first guess and with no search for the electronic state. Of 99 adiabatic ionisation energies and affinities, 88 agree within 0.02 eV (about 0.2% of an ionisation energy, or 1% of an affinity), and 9 differ by over 0.1 eV. In 8 of those Psi4's total energies are the higher, as they would be if it stopped in a higher state. The median difference is 0.3 meV. ", "doubts": ["Some of these results are doubtful; see the notes after them."], "ionisation": {"vertical_ionisation_energy": {"eV": {"ωB97M-V": 7.97, "PBE0-D3(BJ)": 7.98, "r²SCAN-D4": 7.91, "B2GP-PLYP-D3(BJ)": 7.78, "CCSD(T)": 7.84}, "agreement": "They agree on its sign, and span 0.20 eV (3% of ωB97M-V's).", "of_which_eV": {"spin–orbit": -0.01}}, "adiabatic_ionisation_energy": {"eV": {"ωB97M-V": 7.84, "PBE0-D3(BJ)": 7.84, "r²SCAN-D4": 7.79, "B2GP-PLYP-D3(BJ)": 7.69, "CCSD(T)": 7.76}, "agreement": "They agree on its sign, and span 0.15 eV (2% of ωB97M-V's).", "of_which_eV": {"zero-point": 0.01, "spin–orbit": 0.0}}, "the_ion's_relaxation_from_the_neutral's_structure_in_ωB97M-V_eV": -0.15, "the_orbital_that_is_emptied_in_ωB97M-V": {"percent_on": {"Nb 4d": 83, "Br 4p": 10, "beyond the free atoms' filled and partly filled shells": 5}, "rms_radius_Å": 1.4, "without_that_electron_it_is_a": "doublet"}}, "attachment": {"vertical_electron_affinity": {"eV": {"ωB97M-V": 1.49, "PBE0-D3(BJ)": 1.55, "r²SCAN-D4": 1.51, "B2GP-PLYP-D3(BJ)": 1.43, "CCSD(T)": 1.56}, "agreement": "They agree on its sign, and span 0.13 eV (9% of ωB97M-V's).", "of_which_eV": {"spin–orbit": 0.0}}, "adiabatic_electron_affinity": {"eV": {"ωB97M-V": 1.69, "PBE0-D3(BJ)": 1.73, "r²SCAN-D4": 1.71, "B2GP-PLYP-D3(BJ)": 1.64, "CCSD(T)": 1.78}, "agreement": "They agree on its sign, and span 0.14 eV (8% of ωB97M-V's).", "of_which_eV": {"zero-point": 0.01, "spin–orbit": -0.01}}, "anion's_vertical_detachment_energy": {"eV": {"ωB97M-V": 1.79, "PBE0-D3(BJ)": 1.9, "r²SCAN-D4": 1.88, "B2GP-PLYP-D3(BJ)": 1.78, "CCSD(T)": 1.9}, "agreement": "They agree on its sign, and span 0.12 eV (7% of ωB97M-V's).", "of_which_eV": {"spin–orbit": 0.0}}, "the_ion's_relaxation_from_the_neutral's_structure_in_ωB97M-V_eV": -0.18, "the_extra_electron's_orbital_in_the_relaxed_anion_in_ωB97M-V": {"percent_on": {"Nb 5s": 50, "Nb 4d": 28, "O 2p": 6, "beyond the free atoms' filled and partly filled shells": 14}, "rms_radius_Å": 2.0, "without_that_electron_it_is_a": "triplet"}}, "breaking": {"a_threshold_is": "The least energy that an electron has to bring, for two parts at rest in their lowest forms. An ion can appear later than that, since no barrier or rate of breaking is calculated, and attachment happens only at the molecule's resonances, which aren't calculated either. A negative threshold means that the step gives out energy. To break a bond into neutrals or an ion pair, an electron usually has to excite the molecule first, which can take several eV more than the energy given. Only the breaks that are listed were calculated, and another, such as one within a ligand or the loss of H2 or HX, may need less.", "breaks": [{"parts": [{"species": "NbBr", "name": "niobium monobromide", "spins": {"NbBr": "quintet", "NbBr⁺": "quartet", "NbBr⁻": "sextet"}, "in_ωB97M-V_eV": {"adiabatic ionisation energy": 7.12, "adiabatic electron affinity": 1.12}}, {"species": "O", "name": "oxygen atom", "spins": {"O": "triplet", "O⁺": "quartet", "O⁻": "doublet"}, "in_ωB97M-V_eV": {"adiabatic ionisation energy": 13.79, "adiabatic electron affinity": 1.47}}], "thresholds": [{"bond dissociation energy at 0 K": "NbOBr → NbBr + O", "eV": {"ωB97M-V": 7.42, "PBE0-D3(BJ)": 7.28, "r²SCAN-D4": 7.53, "B2GP-PLYP-D3(BJ)": 7.72, "CCSD(T)": 7.68}, "agreement": "They agree on its sign, and span 0.44 eV (6% of ωB97M-V's).", "of_which_eV": {"zero-point": -0.07, "spin–orbit": -0.02}}, {"dissociative ionisation": "e⁻ + NbOBr → NbBr⁺ + O + 2 e⁻", "eV": {"ωB97M-V": 14.54, "PBE0-D3(BJ)": 14.47, "r²SCAN-D4": 14.75, "B2GP-PLYP-D3(BJ)": 14.75, "CCSD(T)": 14.75}, "agreement": "They agree on its sign, and span 0.28 eV (2% of ωB97M-V's).", "of_which_eV": {"zero-point": -0.07, "spin–orbit": -0.01}, "dissociation_energy_of_NbOBr⁺_into_these_in_ωB97M-V_eV": 6.7}, {"dissociative ionisation": "e⁻ + NbOBr → NbBr + O⁺ + 2 e⁻", "eV": {"ωB97M-V": 21.21, "PBE0-D3(BJ)": 21.11, "r²SCAN-D4": 21.22, "B2GP-PLYP-D3(BJ)": 21.37, "CCSD(T)": 21.18}, "agreement": "They agree on its sign, and span 0.26 eV (1% of ωB97M-V's).", "of_which_eV": {"zero-point": -0.07, "spin–orbit": -0.02}, "dissociation_energy_of_NbOBr⁺_into_these_in_ωB97M-V_eV": 13.36}, {"dissociative attachment": "e⁻ + NbOBr → NbBr⁻ + O", "eV": {"ωB97M-V": 6.3, "PBE0-D3(BJ)": 6.08, "r²SCAN-D4": 6.28, "B2GP-PLYP-D3(BJ)": 6.66, "CCSD(T)": 6.5}, "agreement": "They agree on its sign, and span 0.58 eV (9% of ωB97M-V's).", "of_which_eV": {"zero-point": -0.08, "spin–orbit": 0.0}, "dissociation_energy_of_NbOBr⁻_into_these_in_ωB97M-V_eV": 7.99}, {"dissociative attachment": "e⁻ + NbOBr → NbBr + O⁻", "eV": {"ωB97M-V": 5.95, "PBE0-D3(BJ)": 5.92, "r²SCAN-D4": 6.04, "B2GP-PLYP-D3(BJ)": 6.34, "CCSD(T)": 6.29}, "agreement": "They agree on its sign, and span 0.42 eV (7% of ωB97M-V's).", "of_which_eV": {"zero-point": -0.07, "spin–orbit": -0.02}, "dissociation_energy_of_NbOBr⁻_into_these_in_ωB97M-V_eV": 7.63}, {"ion pair": "e⁻ + NbOBr → NbBr⁺ + O⁻ + e⁻", "eV": {"ωB97M-V": 13.07, "PBE0-D3(BJ)": 13.1, "r²SCAN-D4": 13.26, "B2GP-PLYP-D3(BJ)": 13.38, "CCSD(T)": 13.36}, "agreement": "They agree on its sign, and span 0.31 eV (2% of ωB97M-V's).", "of_which_eV": {"zero-point": -0.07, "spin–orbit": -0.01}}]}, {"parts": [{"species": "NbO", "name": "niobium monoxide", "spins": {"NbO": "quartet", "NbO⁺": "triplet", "NbO⁻": "triplet"}, "in_ωB97M-V_eV": {"adiabatic ionisation energy": 6.98, "adiabatic electron affinity": 1.16}}, {"species": "Br", "name": "bromine atom", "spins": {"Br": "doublet", "Br⁺": "triplet", "Br⁻": "singlet"}, "in_ωB97M-V_eV": {"adiabatic ionisation energy": 11.71, "adiabatic electron affinity": 3.23}}], "thresholds": [{"bond dissociation energy at 0 K": "NbOBr → NbO + Br", "eV": {"ωB97M-V": 3.87, "PBE0-D3(BJ)": 3.81, "r²SCAN-D4": 3.92, "B2GP-PLYP-D3(BJ)": 3.93, "CCSD(T)": 3.82}, "agreement": "They agree on its sign, and span 0.12 eV (3% of ωB97M-V's).", "of_which_eV": {"zero-point": -0.03, "spin–orbit": -0.14}}, {"dissociative ionisation": "e⁻ + NbOBr → NbO⁺ + Br + 2 e⁻", "eV": {"ωB97M-V": 10.85, "PBE0-D3(BJ)": 11.08, "r²SCAN-D4": 11.39, "B2GP-PLYP-D3(BJ)": 11.04, "CCSD(T)": 11.0}, "agreement": "They agree on its sign, and span 0.54 eV (5% of ωB97M-V's).", "of_which_eV": {"zero-point": -0.02, "spin–orbit": -0.14}, "dissociation_energy_of_NbOBr⁺_into_these_in_ωB97M-V_eV": 3.01}, {"dissociative ionisation": "e⁻ + NbOBr → NbO + Br⁺ + 2 e⁻", "eV": {"ωB97M-V": 15.58, "PBE0-D3(BJ)": 15.56, "r²SCAN-D4": 15.73, "B2GP-PLYP-D3(BJ)": 15.6, "CCSD(T)": 15.49}, "agreement": "They agree on its sign, and span 0.24 eV (2% of ωB97M-V's).", "of_which_eV": {"zero-point": -0.03, "spin–orbit": -0.19}, "dissociation_energy_of_NbOBr⁺_into_these_in_ωB97M-V_eV": 7.74}, {"dissociative attachment": "e⁻ + NbOBr → NbO⁻ + Br", "eV": {"ωB97M-V": 2.72, "PBE0-D3(BJ)": 2.88, "r²SCAN-D4": 3.05, "B2GP-PLYP-D3(BJ)": 2.9, "CCSD(T)": 2.56}, "agreement": "They agree on its sign, and span 0.49 eV (18% of ωB97M-V's).", "of_which_eV": {"zero-point": -0.03, "spin–orbit": -0.15}, "dissociation_energy_of_NbOBr⁻_into_these_in_ωB97M-V_eV": 4.4}, {"dissociative attachment": "e⁻ + NbOBr → NbO + Br⁻", "eV": {"ωB97M-V": 0.64, "PBE0-D3(BJ)": 0.55, "r²SCAN-D4": 0.59, "B2GP-PLYP-D3(BJ)": 0.69, "CCSD(T)": 0.56}, "agreement": "They agree on its sign, and span 0.14 eV (22% of ωB97M-V's).", "of_which_eV": {"zero-point": -0.03, "spin–orbit": 0.01}, "dissociation_energy_of_NbOBr⁻_into_these_in_ωB97M-V_eV": 2.33}, {"ion pair": "e⁻ + NbOBr → NbO⁺ + Br⁻ + e⁻", "eV": {"ωB97M-V": 7.62, "PBE0-D3(BJ)": 7.81, "r²SCAN-D4": 8.06, "B2GP-PLYP-D3(BJ)": 7.8, "CCSD(T)": 7.74}, "agreement": "They agree on its sign, and span 0.44 eV (6% of ωB97M-V's).", "of_which_eV": {"zero-point": -0.02, "spin–orbit": 0.01}}]}], "notes": ["In ωB97M-V the lowest dissociative ionisation here is e⁻ + NbOBr → NbO⁺ + Br + 2 e⁻, at 10.85 eV. It's the lowest in the other methods too.", "In ωB97M-V the lowest dissociative attachment here is e⁻ + NbOBr → NbO + Br⁻, at 0.64 eV. It's the lowest in the other methods too."]}, "structures": [{"species": "NbOBr", "spin": "triplet", "⟨S²⟩_in_ωB97M-V": 2.01, "spins_relaxed": ["singlet", "triplet"], "electronic_energies_of_other_low_spins_over_this_one_eV": {"singlet": {"ωB97M-V": 0.29, "PBE0-D3(BJ)": 0.3, "r²SCAN-D4": 0.22, "B2GP-PLYP-D3(BJ)": 0.28, "note": "This is a mixture of spins (⟨S²⟩ is 1.00 in ωB97M-V), so the pure singlet's gap may differ much. It's probably about twice as large."}}, "starts_relaxed": {"by the learned potential": 18, "by DFT": 10}, "in_ωB97X-D3(BJ)": {"parts": [{"part": "Nb", "count": 1, "Hirshfeld_charge_e": 0.66, "Hirshfeld_spin": 1.97}, {"part": "O", "count": 1, "distances_Å": {"Nb–O": 1.676}, "Hirshfeld_charge_e": -0.4, "Hirshfeld_spin": -0.03}, {"part": "Br", "count": 1, "distances_Å": {"Nb–Br": 2.466}, "Hirshfeld_charge_e": -0.26, "Hirshfeld_spin": 0.06}], "angles_degrees": {"Br–Nb–O": [119]}, "zero_point_energy_eV": 0.092, "harmonic_wavenumbers_cm⁻¹": "134 294 1056", "atoms_Å": "Nb 0.000 0.000 0.000; O -0.264 -1.648 0.154; Br 1.966 0.996 1.107"}}, {"species": "NbOBr⁺", "spin": "doublet", "⟨S²⟩_in_ωB97M-V": 0.76, "spins_relaxed": ["doublet", "quartet"], "starts_relaxed": {"by the learned potential": 24, "by DFT": 9}, "in_ωB97X-D3(BJ)": {"parts": [{"part": "Nb", "count": 1, "Hirshfeld_charge_e": 1.22, "Hirshfeld_spin": 1.0}, {"part": "O", "count": 1, "distances_Å": {"Nb–O": 1.641}, "Hirshfeld_charge_e": -0.24, "Hirshfeld_spin": -0.03}, {"part": "Br", "count": 1, "distances_Å": {"Nb–Br": 2.358}, "Hirshfeld_charge_e": 0.03, "Hirshfeld_spin": 0.03}], "angles_degrees": {"Br–Nb–O": [110]}, "zero_point_energy_eV": 0.103, "harmonic_wavenumbers_cm⁻¹": "177 359 1133", "atoms_Å": "Nb 0.000 0.000 0.000; O -0.088 -1.597 0.367; Br 1.859 0.982 1.067"}}, {"species": "NbOBr⁻", "spin": "quartet", "⟨S²⟩_in_ωB97M-V": 3.76, "spins_relaxed": ["doublet", "quartet"], "electronic_energies_of_other_low_spins_over_this_one_eV": {"doublet": {"ωB97M-V": 0.27, "PBE0-D3(BJ)": 0.4, "r²SCAN-D4": 0.37, "B2GP-PLYP-D3(BJ)": 0.3, "note": "This is a mixture of spins (⟨S²⟩ is 1.49 in ωB97M-V), so the pure doublet's gap may differ much."}}, "starts_relaxed": {"by the learned potential": 40, "by DFT": 16}, "in_ωB97X-D3(BJ)": {"parts": [{"part": "Nb", "count": 1, "Hirshfeld_charge_e": -0.01, "Hirshfeld_spin": 2.94}, {"part": "O", "count": 1, "distances_Å": {"Nb–O": 1.72}, "Hirshfeld_charge_e": -0.54, "Hirshfeld_spin": -0.01}, {"part": "Br", "count": 1, "distances_Å": {"Nb–Br": 2.6}, "Hirshfeld_charge_e": -0.45, "Hirshfeld_spin": 0.07}], "angles_degrees": {"Br–Nb–O": [132]}, "zero_point_energy_eV": 0.08, "harmonic_wavenumbers_cm⁻¹": "112 228 954", "atoms_Å": "Nb 0.000 0.000 0.000; O -0.525 -1.637 -0.050; Br 2.055 1.118 1.133"}}], "notes_on_the_results": {"doubts": ["CCSD(T) is unsure, since its triples move it by 0.70 eV for e⁻ + NbOBr → NbBr + O⁺ + 2 e⁻ (and over 0.6 eV for 2 more thresholds).", "The quartet of NbBr⁻ lies too close to its sextet to be sure of its spin.", "In the reference determinant of B2GP-PLYP-D3(BJ), NbO⁻ is a mixture of spins (⟨S²⟩ is 2.24, against 2.00 for a pure triplet), which makes B2GP-PLYP-D3(BJ) less sure."]}, "run_times": ["search over shapes, conformers and spins, with the learned potential OrbMol-v2, 2 runs (2 to 3 atoms): 11 to 23 s each on 4 vCPUs (AMD EPYC).", "ωB97X-D3(BJ) relaxations of a neutral species, with its vibrations, and its single points in four functionals and with spin–orbit coupling, and its ions at that structure, its Hartree–Fock orbitals and its dipole in small fields, in PySCF, 5 runs (1 to 3 atoms): 18 to 840 s each on 4 vCPUs (AMD EPYC, Intel Xeon).", "CCSD(T) in a quadruple-zeta basis, in PySCF, 3 runs (3 atoms): 111 to 397 s each on 8 vCPUs (AMD EPYC).", "search over the ions' shapes, conformers and spins, with the learned potential OrbMol-v2 (3 atoms): 21 s on 4 vCPUs (AMD EPYC).", "ωB97X-D3(BJ) relaxations of a cation, with its vibrations, and its single points in four functionals and with spin–orbit coupling, in PySCF, 5 runs (1 to 3 atoms): 7 to 321 s each on 4 vCPUs (AMD EPYC).", "ωB97X-D3(BJ) relaxations of an anion, with its vibrations, and its single points in four functionals and with spin–orbit coupling, in PySCF, 5 runs (1 to 3 atoms): 10 to 882 s each on 4 vCPUs (AMD EPYC).", "CCSD(T) in a quadruple-zeta basis, in PySCF, 12 runs (1 to 2 atoms): 5 to 265 s each on 4 vCPUs (AMD EPYC)."]}